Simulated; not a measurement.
{"formula": "Sr(SeH)I", "space_group": "P6_3mc", "property": "Bader charges", "method": {"name": "r²SCAN+rVV10, with Bader's analysis of the density", "program": "our DFT code", "known_error": "In our tests on over 100 crystals, our DFT code's and VASP's mean charges of an element differed by 0.01 e in the median, and by about 0.3 e at most, in perchlorates, where our DFT code's match a calculation with all the electrons."}, "notes": ["A Bader charge is not an oxidation state: in a salt it's usually smaller, and in an alloy it also counts how the atoms share the space.", "Our own script averages the atoms' charges, and gives any maximum of the density on a bond between two like atoms of a non-metal or metalloid to those atoms.", "The values leave out spin–orbit coupling.", "The remaining notes are on the crystal's structure and ground state.", "The gap in r²SCAN+rVV10 is typically 20 to 30% too narrow, by our tests.", "With spin–orbit coupling a gap in r²SCAN+rVV10 is usually too narrow, so it needn't be nearer the real one than the gap without."], "caution": "The crystal's structure or ground state is in some doubt; see the notes after the results.", "values": {"mean_charges_e": {"Sr": 1.56, "H": -0.06, "Se": -0.72, "I": -0.79}, "mean_basin_volumes_Å3": {"Sr": 21.1, "H": 7.6, "Se": 39.3, "I": 55.0}}, "structure": {"cell": {"a": 5.036, "c": 11.39}, "sites": [["Sr", "2b", "1/3", "2/3", 0], ["H", "2a", 0, 0, 0.2103], ["Se", "2a", 0, 0, 0.0822], ["I", "2b", "1/3", "2/3", 0.3324]], "relaxed_in": "r²SCAN+rVV10", "starting_structure": "a calculated one, made by putting other elements into a structure from the Materials Project or the Crystallography Open Database and relaxing it with the learned potential PET-OMat"}, "ground_state": {"method": "r²SCAN+rVV10", "program": "our DFT code", "energy_above_hull_meV_per_atom": 35, "magnetic_order": "none"}, "notes_on_the_results": {"notes": ["The remaining notes are on the crystal's structure and ground state.", "The crystal's strongest bonds, judged by their lengths, formed layers before its relaxation, and now form a three-dimensional network."]}, "run_times": {"this_property": ["Our DFT code, r²SCAN+rVV10 single point with Bader charges (8 atoms, 256 k-points): 35 s on 4 vCPUs (Intel Xeon)."]}}